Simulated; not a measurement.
{"step": "BHOC(CH3)(CHC(CH3)(O))* → acac* + BH*", "abbreviations": {"acac": "acetylacetonate, C5H7O2"}, "face": "Ru(10-11)", "about": "Part of a network of reactions for the thermal atomic layer deposition of Ru on itself. The slab was cut from the crystal at rev-vdW-DF2's lattice (a = 2.711, c = 4.276 Å), and is 6.5 Å thick, with its lowest 50% of atoms held. In rev-vdW-DF2 its surface energy is 10% above that of the lowest face that was tried, (0001). In rev-vdW-DF2's tests of this slab with Cl, CO and an adatom, a finer k-mesh than the energies' moved an energy of adsorption by up to 0.02 eV (1.0%), a wider cell (where the site was the same) by 0.008 eV (0.4%), and more held layers by 0.09 eV (4.8%), where the percentages are of those energies' mean size.", "method": "Plane-wave PAW DFT in our DFT code. rev-vdW-DF2 made the structures and vibrations, from starts that learned potentials proposed, and r²SCAN+rVV10, optB88-vdW and RPBE are single points on those structures. optB88-vdW is close kin to rev-vdW-DF2, so their agreement shows little, and RPBE has no dispersion, so it binds large fragments too weakly. A star marks what is adsorbed. Each fragment is alone in its cell on a clean face, where a film that grows is crowded and rough. Energies are electronic, with no zero-point energy unless they say so. The slab is Ru56, with its lowest 28 atoms held, in a cell of 0.93 nm² by 25 Å, with a dipole correction. Its k-mesh is 2×2 shifted for structures and 3×3 for energies, which are extrapolated from a Gaussian smearing of 0.2 eV. Each energy had a search for lower electronic states. rev-vdW-DF2's also tested for a magnet, and the other methods have spin only where it found one. Wavenumbers are with the slab held still, so by the reduced mass the stretch of a bond to one of its atoms is too low, by up to about half where that atom is much the lighter. Reactants and products are each at their lowest found, and apart, from runs that aren't among those timed here. Atoms count as bonded within 1.22 times the sum of their covalent radii plus 0.1 Å, and hollows of different stacking aren't told apart.", "search": "The learned potential PET-MAD began 18 scans and 40 guesses with the bonds half made, and refined the lowest, which it also tried at 24 other places. Another learned potential climbed from 32 copies of the lowest tops. DFT tried 3 of the lowest paths, and a lower one may exist. Moves between sites and conformers are taken to be faster than the step. One calculator jumped between all these structures, which is the likely cause of any warning on its trajectory's energy.", "known_errors": ["Against 15 barriers of small molecules on Ru, Rh, Ir and NiAl, derived from measurements (three are those of functionals that match molecular beams, one of them RPBE), the mean absolute error was 0.41 eV (46% of the mean size) in rev-vdW-DF2, 0.50 (55%) in r²SCAN+rVV10, 0.35 (39%) in optB88-vdW and 0.16 (18%) in RPBE. On average rev-vdW-DF2 put the 7 from the gas 0.56 eV (77%) too low, the 5 splittings on the surface 0.29 eV (31%) too low and the 3 recombinations 0.28 eV (22%) too high. In rev-vdW-DF2, 29 differences between them of over 0.2 eV (0.87 on average) were 58% off, and 86% had the right sign. So rev-vdW-DF2 missed our pass mark (0.2 eV and 25%, with differences under 50% off and 85% right in sign). RPBE met it. Trends between faces are barely tested. No measured case had a halogen, a precursor or a large ligand, or was on Mo or a silicide.", "A random 162 steps were searched again on PET-MAD alone, about three times as hard and from another seed. In rev-vdW-DF2 its top was over 0.1 eV lower (about 14% of a typical barrier) in 24, and that much higher in 11. Only 10 of the lower ones were converged saddles that lead to the products, and those were at most 0.5 eV lower.", "As a test of the program alone, VASP made r²SCAN+rVV10 single points on the same structures for 1099 steps of smaller fragments without spin. Its barriers differed from our DFT code's by a mean 0.004 eV (0.6% of their mean size), and by at most 0.03."], "outcome": "The top is a saddle that was converged on DFT's forces, with a negative curvature along its mode. DFT relaxations from its two sides gave the structures before and after it. Those could stop at 0.05 eV/Å, so either may be a shelf and no true minimum.", "reaction_energy_eV": {"rev-vdW-DF2": -0.41, "r²SCAN+rVV10": -0.49, "optB88-vdW": -0.38, "RPBE": -0.4, "range": "0.11 eV, 26% of their mean size (0.11 eV without RPBE)", "signs": "agree"}, "in_rev-vdW-DF2": {"apart": {"BHOC(CH3)(CHC(CH3)(O))*": "B to 3 Ru; H to 1 Ru (×2); C to 1 Ru (×3); C to 2 Ru; O to 2 Ru", "BH*": "B to 4 Ru", "acac*": "C to 1 Ru (×3); H to 1 Ru; C to 2 Ru; O to 2 Ru (×2)"}, "along_the_path": {"before": {"eV_against_the_top_on_the_structures_mesh": -0.67, "parting_B1–O3_Å": 1.42, "bonded": "B to 4 Ru; H to 1 Ru; C to 1 Ru (×3); O to 2 Ru"}, "top": {"eV_against_the_top_on_the_structures_mesh": 0.0, "parting_B1–O3_Å": 2.08, "bonded": "B to 4 Ru; H to 1 Ru; O to 1 Ru; C to 1 Ru (×3); O to 2 Ru"}, "after": {"eV_against_the_top_on_the_structures_mesh": -0.08, "parting_B1–O3_Å": 2.58, "bonded": "B to 4 Ru; H to 1 Ru; O to 1 Ru; C to 1 Ru (×3); O to 2 Ru"}}, "at_the_top": {"bonds_to_the_slab_Å": {"B1–Ru(s)": [2.08, 2.13, 2.18, 2.2], "H2–Ru(s)": [1.91], "O3–Ru(s)": [2.17], "C4–Ru(s)": [2.29], "C9–Ru(s)": [2.15], "C11–Ru(s)": [2.25], "O16–Ru(s)": [2.06, 2.29]}, "own_bonds_Å": {"B1–H2": 1.32, "O3–C4": 1.36, "C4–C5": 1.51, "C4–C9": 1.44, "C9–C11": 1.46, "C11–C12": 1.52, "C11–O16": 1.39}, "bader_charge_e": -1.01, "bader_charges_e": {"B1": 0.39, "O3": -1.01, "C4": 0.5, "C5": 0.0, "C9": -0.12, "C11": 0.41, "C12": 0.02, "O16": -0.99}, "work_function_eV": {"clean": 5.2, "with_it": 4.43}, "d_band_centre_of_the_bonded_atoms_when_clean_eV": -1.38, "largest_move_of_a_slab_atom_Å": 0.19, "wavenumbers_cm-1": "132i 100 115 126 158 195 232 256 265 281 308 337 373 398 420 444 486 498 526 548 574 738 788 810 833 933 950 972 993 1058 1135 1208 1248 1330 1341 1356 1363 1413 1419 1450 1804 2646 2913 2921 2984 2985 3051 3094", "structure_Å": "B1 0.00 0.00 0.83; H2 -0.58 -0.80 1.71; O3 1.36 1.08 1.98; C4 2.70 0.84 2.12; C5 3.39 2.05 2.70; H6 3.16 2.98 2.12; H7 4.47 1.94 2.81; H8 2.94 2.26 3.69; C9 3.17 -0.52 2.17; H10 2.43 -1.31 2.27; C11 4.56 -0.90 1.92; C12 5.73 -0.41 2.76; H13 5.86 0.68 2.74; H14 6.66 -0.87 2.41; H15 5.56 -0.72 3.81; O16 4.73 -2.24 1.58; Ru(s) 1.28 1.38 -0.17; Ru(s) 1.31 -1.35 -0.30; Ru(s) -1.36 -1.36 0.06; Ru(s) -1.42 1.44 0.01; Ru(s) 3.58 0.07 0.15; Ru(s) 6.09 -2.67 -0.21; Ru(s) 3.46 -2.75 0.04"}}, "run_times": ["a search for a fragment's poses with the learned potential PET-MAD (72 atoms): 593 s on 16 vCPUs (Intel Xeon).", "a search for a step's saddles with the learned potential PET-MAD (72 atoms): 1,556 s on 16 vCPUs (Intel Xeon).", "rev-vdW-DF2 search for a saddle and its ends in our DFT code, with the learned potential PET-MAD choosing the steps, 2 runs (72 atoms): 964 to 1,502 s each on 16 vCPUs (AMD EPYC, Intel Xeon).", "rev-vdW-DF2 relaxation of a slab in our DFT code (56 atoms): 27 s on 16 vCPUs (AMD EPYC).", "rev-vdW-DF2 single point on a slab in our DFT code, with a search for lower electronic states, 3 runs (56 to 72 atoms): 19 to 572 s each on 16 vCPUs (AMD EPYC).", "r²SCAN+rVV10 single point on a slab in our DFT code, with a search for lower electronic states, 2 runs (56 to 72 atoms): 107 to 209 s each on 16 vCPUs (AMD EPYC).", "optB88-vdW single point on a slab in our DFT code, with a search for lower electronic states, 2 runs (56 to 72 atoms): 68 to 101 s each on 16 vCPUs (Intel Xeon).", "RPBE single point on a slab in our DFT code, with a search for lower electronic states, 2 runs (56 to 72 atoms): 29 to 86 s each on 16 vCPUs (AMD EPYC, Intel Xeon).", "searches for saddles and their ends with a learned potential, and not DFT (72 atoms): 17 s on one shared H100.", "rev-vdW-DF2 force constants of an adsorbate by finite differences in our DFT code, 3 runs (72 atoms): 391 to 3,323 s each on 16 vCPUs (AMD EPYC, Intel Xeon)."]}